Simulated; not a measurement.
{"formula": "BaSiO3", "space_group": "P2_12_12_1", "property": "point defect", "of": {"defect": "interstitial Ba"}, "method": {"name": "r²SCAN supercell at one k-point, searched from several starting structures in PBEsol, corrected for its size, and set against HSE06's band edges", "program": "VASP 6.6.1, with our DFT code for the band edges and the permittivity, and pydefect 0.10.1 for the correction"}, "notes": ["Charges from +2 to −2 were calculated, in a supercell of 80 atoms whose images lie 10.8 Å apart. There, at one mean-value k-point, away from Γ, VASP relaxed 27 defect structures with PBEsol, and then, with r²SCAN, the best at each charge that the defect held. A relaxation stops, often at its first step in the second functional, once it is predicted to gain under 4 meV more in the first or 8 meV in the second, and that gain is counted. One that runs out of steps may have up to 50 meV left. The size correction (after Kumagai and Oba) uses a static permittivity of 10.3 to 16.2 by axis.", "Each charge's spin was chosen at a k-point that splits degenerate levels, and in PBEsol unless another came close there, so a higher one may be the true one. Only its likeliest places were calculated, so a lower one may have been missed. Only the nearest neighbours are listed, so longer bonds may be left out.", "The remaining notes are on the crystal's structure and ground state.", "A real form can lie above another if it is made at high pressure or temperature. DFT can also misrank two forms, as r²SCAN puts rutile above anatase, and hcp Co above bcc.", "The gap in r²SCAN is typically 20 to 30% too narrow, by our tests."], "caution": "Some of these results are doubtful; see the notes after them.", "values": {"stable_charges": null, "transition_levels": null}, "structure": {"cell": {"a": 4.589, "b": 5.618, "c": 12.475}, "sites": [["Ba", "4a", 0.229, 0.1867, 0.1426], ["Si", "4a", 0.1759, 0.8004, 0.9266], ["O", "4a", 0.1771, 0.2794, 0.5434], ["O", "4a", 0.2408, 0.0762, 0.904], ["O", "4a", 0.2436, 0.6141, 0.8329]], "relaxed_in": "r²SCAN", "starting_structure": "a calculated one from the Materials Project"}, "ground_state": {"method": "r²SCAN", "program": "our DFT code", "energy_above_hull_meV_per_atom": 15, "magnetic_order": "none"}, "notes_on_the_results": {"notes": ["The band edges are HSE06's, by our DFT code, 6.4 eV apart. Aligned by the mean electrostatic potential, HSE06's valence-band top lies 0.80 eV below r²SCAN's, and its conduction-band bottom 0.27 eV above r²SCAN's, whose gap is 5.31 eV with the supercell's settings. Unless it is said below, a deep level stays put while those edges move, so its depth changes by that edge's shift.", "The defect's levels aren't settled, since at a charge of 0, −1 and −2 the whole cell rearranged. Started from the same rearrangement, the perfect supercell gains nothing that matters in PBEsol, so the rearrangement is the defect's own, and reaches too far for this cell.", "The study goes on without counting those runs of the defect, so none of the numbers below is settled. That leaves no calculated state at a charge of −2, though one there may be stable. It may lie far lower, so any formation energy below may be far too high, and any charge beyond those that were calculated is a guess. As the Fermi level rises through the gap, the defect's charge goes from +2 to +1, then 0, then −1. (+2/+1) lies 5.41 eV above the valence-band top and 0.97 eV below the conduction-band bottom. (+1/0) lies 5.88 eV above the valence-band top and 0.50 eV below the conduction-band bottom. (0/−1) lies 6.26 eV above the valence-band top and 0.12 eV below the conduction-band bottom.", "At a charge of +2, it has 5 O at 2.41 to 2.72 Å. At a charge of +1, with one unpaired electron and 55% of the atoms' spin on two Ba, it has 5 O at 2.45 to 2.70 Å, and one Ba atom has moved 0.7 Å away from it. At a charge of 0, with two unpaired electrons and 64% of the atoms' spin on two Ba, it has 5 O at 2.54 to 2.96 Å, and one Ba atom has moved 1.0 Å away from it. At a charge of −1, with one unpaired electron and 59% of the atoms' spin on two Ba, it has 4 O at 2.53 to 2.76 Å and 1 Ba at 3.06 Å, and 3 O atoms have moved 0.8 to 1.0 Å off their sites.", "Formation energy, not settled: 2.07 eV with the Fermi level in mid-gap (−4.31 eV at the valence-band top and 6.87 eV at the conduction-band bottom), under the conditions of growth that favour the defect most, with a chemical potential, counted from the element at 0 K, of −1.99 eV for Ba, in equilibrium with elemental Si and solid Ba₂SiO₄ from the Materials Project. Under the conditions that favour it least, it costs 3.71 eV more. Where the energy is below zero, the defect would form until it had moved the Fermi level.", "At a charge of +1 the defect can capture a hole from the valence-band top, which frees 5.41 eV. Its luminescence isn't settled, since its levels aren't, so these numbers are only for information. The atoms then move, by 9.0 amu^½ Å in mass-weighted distance, and give 1.10 eV to phonons, so the emission peaks at 4.31 eV. Of that relaxation, 0.50 eV is the correction for the cell's size, mostly for the ions' polarisation beyond it. The motion and its forces are only those within the cell. By the forces that set off that motion, the phonons' mean energy is 49 meV, and so the Huang–Rhys factor is 22. That makes the band 0.55 eV wide at half its height in the cold, and 0.64 eV at 300 K. The two states' parabolas cross 4.2 eV up, which is the classical barrier to capture without light. Any error in HSE06's gap passes into these energies.", "At a charge of +2, 0, −1 and −2 at least one starting structure didn't settle, or rearranged the whole cell, and is left out. The spin isn't settled, since with no unpaired electrons the charge of 0 lies only about 0.02 eV higher than with two. At a charge of −1 the defect has more electrons than its kind usually holds. The extra electrons may be trapped on the host's atoms beside it, and no run shows whether they would be lower if trapped far away.", "These further numbers aren't settled. States at a charge of 0, −1 and −2 aren't counted, since the whole cell rearranged. If they are counted, then by r²SCAN's own states, at +2, +1, 0, −1 and −2, (0/−1) lies 0.31 eV below the conduction-band bottom, (−1/−2) lies 0.29 eV below the conduction-band bottom and the uncounted state at a charge of 0 misses being stable by 0.03 eV.", "The remaining notes are on the crystal's structure and ground state.", "The crystal lies 15 meV per atom above another structure of this formula, one from the Materials Project in space group C2/c."], "on_the_method": {"known_error": "This sort of defect wasn't checked systematically, but donors' levels deeper than 0.1 eV were 0.4 eV from measured ones on average, and anion vacancies' 0.6 eV; formation energies were 0.5 eV off for Schottky and Frenkel pairs, nearly all in halides, and a like calculation of neutral oxygen vacancies was 0.8 eV off."}}, "run_times": {"this_property": ["Our DFT code, r²SCAN single point (20 atoms, 32 k-points): 8 s on 4 vCPUs (AMD EPYC 9R45).", "Our DFT code, HSE06 single point with band energies (20 atoms, 18 k-points, bands at 7 k-points): 71 s on 16 vCPUs (AMD EPYC 9R45).", "Our DFT code, r²SCAN single point with band energies (20 atoms, 64 k-points, bands at 4 k-points): 16 s on 4 vCPUs (Intel Xeon 6975P-C).", "Our DFT code, r²SCAN DFPT Γ-point phonons, permittivity and Born charges with their ground state (20 atoms, 32 k-points, further k-points of its own for the field's response): 47 s on 16 vCPUs (AMD EPYC).", "pydefect, finite-size charge corrections, 27 runs: 2 to 3 s each on 4 vCPUs, summing to 55 s.", "Its runs, timed or not, include those on the perfect crystal, and any on an element, but not those behind its hull of competing phases."]}}